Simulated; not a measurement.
{"formula": "CsAu", "space_group": "Pm-3m", "property": "elastic stiffness", "method": {"name": "r²SCAN, from the stresses under strains of about 1% with the atoms relaxed, at 0 K", "program": "dft", "known_error": "In our tests of r²SCAN on semiconductors and insulators without moments, the bulk modulus was typically 6% from the measured one (167 crystals), and the shear modulus 4%, mostly too high (57)."}, "notes": ["The constants are the independent ones, in Voigt's notation.", "The first three moduli are a polycrystal's, as Hill's means of Reuss's and Voigt's bounds, and they give the sound speeds and the Debye temperature. The hydrostatic bulk modulus is a single crystal's, in the limit of zero pressure. The minimum conductivity is Cahill's estimate of what vibrations alone would carry in the same solid fully disordered, at high temperature, and isn't the crystal's.", "An elastically stable crystal can still have unstable vibrations.", "The values leave out spin–orbit coupling.", "The remaining notes are on the crystal's structure and ground state.", "A real form can lie above another if it is made at high pressure or temperature. DFT can also misrank two forms, as r²SCAN puts rutile above anatase, and hcp Co above bcc.", "In an intermetallic compound, boride, carbide or silicide of a transition metal, the gap in r²SCAN can be too wide as well as too narrow."], "caution": "The crystal's structure or ground state is in some doubt; see the notes after the results.", "values": {"bulk_modulus_GPa": 14.0, "shear_modulus_GPa": 8.0, "young_modulus_GPa": 20.2, "poisson_ratio": 0.26, "elastically_stable": true, "elastic_constants_GPa": {"C11": 22.3, "C12": 9.9, "C44": 9.5}, "density_g_per_cm3": 7.02, "hydrostatic_bulk_modulus_GPa": 14.0, "bulk_modulus_bounds_GPa": [14.0, 14.0], "shear_modulus_bounds_GPa": [7.9, 8.2], "universal_anisotropy_index": 0.2, "bulk_over_shear_modulus": 1.75, "young_moduli_along_x_y_z_GPa": [16.2, 16.2, 16.2], "linear_compressibilities_along_x_y_z_per_TPa": [23.8, 23.8, 23.8], "longitudinal_sound_speed_km_per_s": 1.88, "transverse_sound_speed_km_per_s": 1.07, "mean_sound_speed_km_per_s": 1.19, "debye_temperature_K": 104, "minimum_lattice_thermal_conductivity_W_per_m_K": 0.19}, "measured": ["Measured: Debye temperature 72 K (CsCl type, 4.2 K, from recoil-free fraction relative to metallic Au, at 1 bar, 197Au Mössbauer spectroscopy).", "Measured: Debye temperature 72 K (CsCl type, from Moessbauer data, at 1 bar, Au-197 Moessbauer).", "Measured: density 7.065 g/cm³ (CsCl type)."], "structure": {"cell": {"a": 4.274}, "sites": [["Cs", "1a", 0, 0, 0], ["Au", "1b", 0.5, 0.5, 0.5]], "relaxed_in": "r²SCAN", "starting_structure": "a measured one from the Crystallography Open Database"}, "ground_state": {"method": "r²SCAN", "program": "dft", "energy_above_hull_meV_per_atom": 6, "magnetic_order": "none"}, "notes_on_the_results": {"notes": ["The remaining notes are on the crystal's structure and ground state.", "The crystal lies 6 meV per atom above another structure of this formula, one from Alexandria in space group Cmcm."]}, "run_times": {"this_property": ["r²SCAN relaxation in a fixed cell for the elastic constants, 2 runs (2 atoms, 256 k-points, 1 step): 7 s each on 4 vCPUs (AMD EPYC)."]}}